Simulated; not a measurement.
{"formula": "Be3Mn4Si3O12S", "space_group": "P-43n", "property": "relaxed structure and ground state", "method": {"name": "revPBE+D3", "program": "dft", "in_general": "The crystal is relaxed with density functional theory in a plane-wave PAW code, using revPBE+D3, with spin. That is revPBE, a GGA functional, with the D3(BJ) correction for dispersion forces. DFT starts from a learned potential's guess (PET-MAD or PET-OMat) where that lies near the starting structure, and from the starting structure too where the guess goes far. A few collinear magnetic orders are tried wherever a moment survives, and the relaxation keeps the starting symmetry unless such an order lowers it. All this is at 0 K, for perfectly ordered crystals, without zero-point energy, spin–orbit coupling or a Hubbard U."}, "caution": "Some of these results are doubtful; see the notes after them.", "structure": {"cell": {"a": 8.241}, "sites": [["Be", "6c", 0.25, 0.5, 0], ["Mn", "8e", 0.1655, 0.1655, 0.1655], ["Si", "6d", 0.25, 0, 0.5], ["O", "24i", 0.0882, 0.3601, 0.6393], ["S", "2a", 0, 0, 0]], "relaxed_in": "revPBE+D3", "starting_structure": "a calculated one from the Materials Project", "before_relaxation": {"space_group": "P-43n", "cell": {"a": 8.387}, "sites": [["Be", "6c", 0.25, 0.5, 0], ["Mn", "8e", 0.1713, 0.1713, 0.1713], ["Si", "6d", 0.25, 0, 0.5], ["O", "24i", 0.0818, 0.3583, 0.6416], ["S", "2a", 0, 0, 0]]}}, "values": {"volume_Å3_per_atom": 12.17, "density_g_per_cm3": 3.29, "formation_energy_eV_per_atom": -2.228, "band_gap_eV": 2.61, "least_direct_gap_eV": 2.65, "magnetic_order": "antiferromagnetic", "net_spin_moment_μB_per_formula_unit": 0.0, "largest_atomic_spin_moment_μB": 3.92}, "notes_on_the_results": {"notes": ["Relaxed Be₃Mn₄Si₃O₁₂S: space group P-43n, 46 atoms in the primitive cell, 12.17 Å³ per atom, 3.29 g/cm³", "Neighbours: Be has 4 O at 1.63 Å [BeO₄ tetrahedron]. Mn has 3 O at 2.05 Å and 1 S at 2.36 Å [MnO₃S tetrahedron, angles 101 to 117°]. Si has 4 O at 1.64 Å [SiO₄ tetrahedron]. O has 1 Be at 1.63 Å, 1 Si at 1.64 Å and 1 Mn at 2.05 Å. S has 4 Mn at 2.36 Å. The shortest Be–Si distance is 2.91 Å, Be–Mn 3.15 Å, Mn–Si 3.15 Å and Mn–Mn 3.86 Å.", "Formation energy: −2.228 eV per atom, from hcp Be (space group P6_3/mmc), antiferromagnetic γ-Mn (space group I4/mmm, not its usual form), Si (space group Fd-3m), O₂ molecules and orthorhombic S₈ (space group Fddd).", "D3's coefficients for Mn aren't steady in this crystal. As its lengths go from 85% to 102%, their change moves D3's energy by 126 meV per atom, by the program s-dftd3. In our tests of HSE06+D3, crystals in which it moved by over 8 meV per atom typically came out 2% larger in volume than in r²SCAN+rVV10, and others 3% smaller. So this cell and its energy may be false.", "Magnetism: antiferromagnetic, with no net moment. Spins are opposed in 2/3 of the Mn–Mn pairs at 3.86 Å and in 2/3 at 4.57 Å. The spins form alternating (100) layers, 1.4 to 2.7 Å apart. The moments within atomic spheres, whose radii are about 0.4 of each atom's shortest bond and so grow with it, are Mn ±3.92, O ±0.04 μB.", "This is the lowest state found from 22 collinear starts. On the structure relaxed from parallel spins, rougher runs with fewer k-points give the states these energies in meV per Mn, by the share of Mn–Mn pairs that are opposed: this order (2/3 at 3.93 Å, 2/3 at 4.56 Å and 2/3 at 6.15 Å), −59; 2/3 at 3.93 Å, 2/3 at 4.56 Å and 1/3 at 6.15 Å, −59; 2/3 at 3.93 Å, half at 4.56 Å and 2/3 at 6.15 Å, −59; 2/3 at 3.93 Å, half at 4.56 Å and 1/3 at 6.15 Å, −58; parallel, 0. With each relaxed and with the full k-points, this state lies 65 meV per Mn below parallel spins. The list leaves out further states, from −58 up.", "This order strains the crystal by up to 0.3%, which is averaged out in the structure above.", "Band gap (revPBE+D3): 2.61 eV, indirect, from M to Γ. The least direct gap is 2.65 eV, at Γ."], "on_the_method": {"caveats": ["D3's coefficients for Mn aren't steady in this crystal. As its lengths go from 85% to 102%, their change moves D3's energy by 126 meV per atom, by the program s-dftd3. In our tests of HSE06+D3, crystals in which it moved by over 8 meV per atom typically came out 2% larger in volume than in r²SCAN+rVV10, and others 3% smaller. So this cell and its energy may be false.", "D3's coefficients change steeply with this crystal's size, which may have given it a false cell, energy, modulus or magnetic order."]}}, "run_times": {"this_calculation": ["The learned potential PET-OMat, first guess at the structure, which DFT may not use (46 atoms): 10 s on 4 vCPUs (Intel Xeon).", "revPBE+D3 single point, 6 runs (46 atoms, spin-polarised): from 16 s (16 k-points, light settings) to 29 s (3×3×3 k-mesh) on 4 vCPUs (AMD EPYC), summing to 2.1 min.", "revPBE+D3 single point, 21 runs (spin-polarised): from 8 s (92 atoms, 2×2×2 k-mesh, light settings) to 73 s (46 atoms, 5×5×5 k-mesh) on 16 vCPUs, summing to 8.4 min.", "revPBE+D3 relaxation, 3 runs (46 atoms, 3×3×3 k-mesh, spin-polarised, 5 steps): 17 to 69 s each on 16 vCPUs, summing to 1.9 min.", "revPBE+D3 single point with band energies, 2 runs (46 atoms, 5×5×5 k-mesh, spin-polarised): 95 s (bands at 27 k-points) and 3.1 min (bands at 71 k-points) on 16 vCPUs (Intel Xeon).", "s-dftd3, D3 dispersion energies at several volumes (46 atoms): 1 s on 4 vCPUs (Intel Xeon).", "Together these used 4.2 vCPU-hours."]}}